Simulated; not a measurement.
{"formula": "SrNi2S4", "space_group": "P2_1/m", "property": "relaxed structure and formation energy", "method": {"name": "r²SCAN", "program": "dft", "known_error": "On compounds other than oxides and halides in our tests, it missed measured formation enthalpies by 0.06 eV per atom and volumes by 1.6% on average. Its competing phases and elements may have used any of our builds. Put on one zero, their energies agreed within 0.13 meV per atom in nine of ten, but about one magnetic run in fifty ended in another state."}, "notes": ["A learned potential took the relaxation's first steps, and DFT finished it. No distortion of lower symmetry was looked for, except any that an order of spins or orbitals brings, so the crystal may be unstable against one.", "The hull is built from a list of measured and predicted phases of these elements, in the same method. Most of those were relaxed by a learned potential and then loosely by DFT, which in a few left the potential's cell as it was.", "In our tests the cohesive energies of 22 transition metals missed by 0.4 eV per atom on average, and a compound carries its elements' errors in proportion.", "A label such as Ni1 counts that element's sites, in the structure's order.", "Our list of phases has no other structure of this formula, so none was compared."], "caution": "Some of these results are doubtful; see the notes after them.", "values": {"formation_energy_eV_per_atom": -0.952, "energy_above_hull_meV_per_atom": 86, "cohesive_energy_eV_per_atom": 4.23, "band_gap_eV": 0.68, "gap_is_direct": false, "least_direct_gap_eV": 0.76, "density_g_per_cm3": 4.12, "volume_Å3_per_atom": 19.17, "magnetic_order": "none", "dimensions_of_bonding": 3, "is_polar": false, "nearest_neighbours_Å": {"S–S": 2.11, "Ni–S": 2.18, "Sr–S": 3.01}, "neighbours": {"Sr": "9 S at 3.01 to 3.28 Å", "Ni1": "4 S (2 at 2.19 and 2 at 2.20 Å) [NiS₄ square]", "Ni2": "5 S (2 at 2.18, 2 at 2.19 and 1 at 2.92 Å) [NiS₄ square, angles 85 to 98°; 1 more S at 3.38 Å]", "S1": "1 S at 2.11 Å, 3 Ni (2 at 2.20 and 1 at 2.92 Å) and 1 Sr at 3.01 Å", "S2": "1 S at 2.11 Å and 4 Sr (1 at 3.13, 1 at 3.16 and 2 at 3.28 Å)", "S3": "3 Ni (1 at 2.18 and 2 at 2.19 Å) and 2 Sr at 3.10 and 3.20 Å"}, "shortest_distances_of_other_pairs_Å": {"Ni–Ni": 3.22, "Sr–Ni": 3.36}, "lowest_mixture_of_other_formulas": [{"formula": "Ni3S4", "space_group": "Fd-3m", "share_of_atoms": 0.5, "formation_energy_eV_per_atom": -0.484, "structure_is_from": "the Materials Project"}, {"formula": "SrS", "space_group": "Fm-3m", "share_of_atoms": 0.286, "formation_energy_eV_per_atom": -2.464, "structure_is_from": "the Materials Project"}, {"formula": "NiS2", "space_group": "Pa-3", "share_of_atoms": 0.214, "formation_energy_eV_per_atom": -0.429, "structure_is_from": "the Materials Project"}], "energy_above_that_mixture_meV_per_atom": 86}, "structure": {"cell": {"a": 6.291, "b": 6.437, "c": 6.968, "beta": 107.98}, "sites": [["Sr", "2e", 0.2984, 0.25, 0.5007], ["Ni", "2a", 0, 0, 0], ["Ni", "2e", 0.5159, 0.25, 0.0066], ["S", "2e", 0.0369, 0.25, 0.7966], ["S", "2e", 0.8018, 0.25, 0.5048], ["S", "4f", 0.3636, 0.0065, 0.1384]], "relaxed_in": "r²SCAN", "before_relaxation": {"source": "a guess, made by putting other elements into a known structure and scaling its cell", "space_group": "P2_1/m", "cell": {"a": 6.444, "b": 6.499, "c": 6.946, "beta": 110.21}, "sites": [["Sr", "2e", 0.2832, 0.25, 0.4935], ["Ni", "2a", 0, 0, 0], ["Ni", "2e", 0.5168, 0.25, 0.0106], ["S", "2e", 0.0252, 0.25, 0.7884], ["S", "2e", 0.7952, 0.25, 0.5119], ["S", "4f", 0.3672, 0.0045, 0.1426]]}}, "notes_on_the_results": {"notes": ["With a gap as narrow as this crystal's, r²SCAN can put the wrong valley lowest, as it does in Ge.", "Through its 9 S, Sr shares faces with 2 Sr and 1 Ni, edges with 2 Sr and 1 Ni, and corners with 4 Sr and 10 Ni. Through its 4 S, Ni1 shares edges with 2 Ni, and corners with 6 Sr and 4 Ni (Ni–S–Ni 94 to 104°). Through its 5 S, Ni2 shares a face with 1 Sr, edges with 1 Sr and 4 Ni, and corners with 4 Sr and 2 Ni (Ni–S–Ni 104°).", "The formation energy is relative to fcc Sr (ferromagnetic in r²SCAN, unlike the real metal; the moments lower that metal by about 8 meV per Sr atom), ferromagnetic fcc Ni and orthorhombic S₈.", "No lower state came from starting with parallel spins.", "The band gap is indirect, from the zone-boundary point k = (0.5, 0, 0) to the zone-boundary point k = (0.5, 0, −0.5). The least direct gap lies at the zone-boundary point k = (0.5, 0, −0.5). Here k is in the reciprocal axes of the conventional cell.", "At its size, the gap in r²SCAN is typically 20 to 40% too narrow, by our tests, and can be under half the real one."]}, "run_times": {"relaxation_and_ground_state": ["The learned potential PET-OMat, first guess at the structure, which DFT may not use (14 atoms): 11 s on 4 vCPUs (AMD EPYC).", "r²SCAN single point, 4 runs (14 atoms): from 11 s (48 k-points, light settings) to 38 s (48 k-points, spin-polarised, light settings) on 4 vCPUs (AMD EPYC), summing to 97 s.", "r²SCAN single point (14 atoms, 192 k-points): 19 s on 16 vCPUs (AMD EPYC).", "r²SCAN relaxation (14 atoms, 72 k-points, 7 steps): 12 s on 16 vCPUs (AMD EPYC).", "r²SCAN single point with band energies, 2 runs (14 atoms, 80 k-points): 7 s (bands at 35 k-points) and 17 s (bands at 164 k-points) on 16 vCPUs (AMD EPYC).", "r²SCAN single point with band energies (14 atoms, 80 k-points, bands at 9 k-points): 20 s on 4 vCPUs (AMD EPYC).", "Together these used 23 vCPU-minutes."]}}